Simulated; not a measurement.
{"formula": "WO3", "space_group": "P2_1/c", "property": "the gap in a hybrid whose share of exact exchange follows the crystal's screening", "method": {"name": "a dielectric-dependent hybrid, starting from the crystal as relaxed in r²SCAN", "program": "dft", "run_in": "DD-r²SCANH with spin–orbit coupling", "in_general": "DD-r²SCANH is r²SCAN with a share 1/ε∞ of exact exchange at every range. Elements beyond Ni bring spin–orbit coupling, except beside some lanthanides. Zero-point motion, narrowing wide gaps by up to 1 eV, is omitted. Allowing for both, over 39 solids (Riemelmoser et al., 2026, Nat. Commun. 17, 8323) its mean error was 0.1 eV for gaps under 4.5 eV and 0.4 above. HSE06 rivals it only below 2 eV. The DFT code gives the permittivity and the levels, and our own scripts find the band edges among them.", "caveats": ["This hybrid has no fitted number, but its authors chose r²SCAN as its base by agreement with measured band gaps, and this crystal may have been among those compared."]}, "notes": ["The DFT code calculated the crystal as relaxed in r²SCAN, with no atom moved, in the dielectric-dependent hybrid DD-r²SCANH, which here is r²SCAN with 18.8% exact exchange at every range."], "values": {"band_gap_by_DD-r²SCANH_in_eV": 3.36, "excess_of_the_least_direct_gap_over_the_band_gap_by_DD-r²SCANH_in_eV": 0, "electronic_permittivity_by_r²SCAN": 5.32}, "structure": {"cell": {"a": 7.341, "b": 7.554, "c": 10.603, "beta": 133.12}, "sites": [["W", "4e", 0.0331, 0.0301, 0.2807], ["W", "4e", 0.4688, 0.5255, 0.7168], ["O", "4e", 0.0229, 0.2406, 0.7353], ["O", "4e", 0.2134, 0.0106, 0.9951], ["O", "4e", 0.2238, 0.0355, 0.5055], ["O", "4e", 0.2787, 0.5339, 0.2787], ["O", "4e", 0.2801, 0.5336, 0.7807], ["O", "4e", 0.5026, 0.7405, 0.2206]], "relaxed_in": "r²SCAN", "starting_structure": "a measured one from the Crystallography Open Database"}, "notes_on_the_results": {"notes": ["That share is the inverse of the electronic permittivity, which by perturbation theory in r²SCAN is 5.32, the mean of the principal values 4.67, 5.16 and 6.14.", "Band gap in DD-r²SCANH, with spin–orbit coupling: 3.36 eV, direct, at Γ. Without the coupling the band gap is 3.43 eV. The change that the coupling makes was found on a coarser k-mesh."]}, "run_times": {"this_calculation": ["r²SCAN DFPT permittivity and Born charges with their ground state (32 atoms, 36 k-points, further k-points of its own for the field's response): 2.5 min on 16 vCPUs (AMD EPYC).", "r²SCAN-based global hybrid single point with band energies, 2 runs (32 atoms): 3.0 min (12 k-points, bands at 5 k-points) and 4.3 min (3×3×3 k-mesh, bands at 6 k-points) on 16 vCPUs.", "r²SCAN+SOC single point with band energies (32 atoms, 3×3×3 k-mesh, with a search for the band edges over many further k-points): 23 s on 16 vCPUs (AMD EPYC).", "r²SCAN-based global hybrid+SOC single point (32 atoms, 12 k-points): 4.0 min on 32 vCPUs (AMD EPYC).", "Together these used 4.8 vCPU-hours."]}}